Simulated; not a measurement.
{"material": "amorphous Ti₇₂Ta₂₈ oxide", "nominal_atomic_percent": {"O": 68.15, "Ta": 8.92, "Ti": 22.93}, "how_its_cells_were_made": "The learned potential PET-MAD-S 1.6 cooled 6 melts of about 100 atoms (starting temperature 3500 to 4200 K) at 78 to 92 K/ps, with its pressure corrected to DFT's, to 45% of their starting temperature, and then to 300 K in a few ps. VASP, in r²SCAN+rVV10 without spin, then relaxed each glass's atoms and volume at 0 K. Springs kept the hot anions from pairing. So fast a quench leaves more disorder than a real glass has, and the composition may really crystallise or unmix.", "cell": "Number 6 of 6. One cell's values scatter about the glass's.", "atoms_in_the_cell": {"O": 71, "Ta": 10, "Ti": 23}, "structure": {"method": "A learned potential's quench, last relaxed in r²SCAN+rVV10 by our DFT code.", "cubic_cell_side_angstrom": 10.888, "positions_angstrom": {"O": [[9.96, 10.2, 2.64], [4.57, 5.67, 8.66], [3.49, 4.71, 1.01], [3.57, 7.04, 10.43], [0.05, 4.05, 1.89], [9.65, 5.27, 4.74], [4.32, 3.3, 4.05], [2.34, 0.73, 8.59], [1.82, 5.68, 8.48], [3.34, 7.84, 7.65], [7.46, 9.41, 3.37], [8.24, 0.17, 0.73], [8.39, 1.91, 9.28], [0.56, 7.47, 6.82], [10.83, 8.28, 4.37], [10.22, 7.04, 9.21], [6.32, 3.64, 8.48], [9.63, 9.46, 7.83], [7.34, 6.68, 4.3], [2.73, 1.53, 5.36], [3.04, 3.41, 9.56], [9.42, 10.47, 5.38], [0.26, 3.25, 9.83], [2.59, 7.71, 5.05], [10.33, 4.62, 7.68], [2.04, 5.26, 5.57], [3.36, 1.8, 1.32], [5.7, 2.81, 2.09], [1.37, 9.1, 8.92], [1.93, 9.67, 3.28], [8.2, 3.07, 0.85], [10.79, 8.85, 0.44], [1.27, 0.16, 0.56], [10.53, 1.53, 7.56], [8.97, 7.32, 2.35], [4.35, 9.61, 8.94], [6.4, 9.18, 6.04], [8.31, 8.36, 10.68], [6.31, 3.49, 5.74], [5.32, 6.42, 6.09], [8.9, 7.75, 5.84], [6.96, 6.47, 1.25], [0.53, 6.39, 2.99], [7.21, 10.43, 9.17], [2.79, 7.0, 2.18], [6.46, 7.58, 8.23], [4.04, 10.87, 3.39], [5.84, 0.84, 4.91], [9.49, 5.2, 10.77], [10.0, 10.72, 9.79], [8.92, 2.96, 6.02], [5.6, 8.36, 10.72], [1.29, 5.54, 0.01], [10.42, 1.75, 1.24], [5.31, 8.37, 2.63], [5.9, 1.76, 10.46], [3.36, 9.52, 0.95], [2.25, 3.92, 3.1], [7.17, 1.05, 3.02], [7.51, 5.46, 6.78], [0.62, 3.12, 4.9], [7.53, 3.72, 3.67], [3.87, 10.21, 6.24], [5.87, 10.67, 1.27], [9.59, 1.75, 3.7], [3.99, 3.89, 6.59], [1.45, 1.17, 3.12], [1.67, 3.09, 7.15], [1.32, 10.04, 6.19], [7.51, 0.81, 7.07], [5.11, 1.14, 7.77]], "Ta": [[2.82, 9.91, 7.95], [9.03, 0.56, 8.19], [5.56, 4.74, 7.12], [6.94, 7.42, 6.4], [10.27, 10.69, 0.82], [2.58, 0.16, 1.87], [2.66, 3.5, 5.26], [7.0, 1.71, 1.07], [1.66, 5.36, 1.85], [10.5, 9.05, 6.15]], "Ti": [[8.81, 0.08, 3.75], [2.68, 10.74, 4.91], [6.15, 2.63, 4.07], [3.9, 3.31, 2.12], [2.15, 6.73, 6.69], [7.03, 7.59, 2.81], [8.08, 4.34, 5.31], [6.48, 1.88, 8.73], [9.54, 6.89, 4.14], [1.73, 2.44, 8.82], [5.81, 0.05, 6.49], [10.6, 8.8, 9.5], [4.16, 7.99, 1.07], [4.76, 7.72, 9.02], [9.99, 3.37, 0.41], [0.2, 2.49, 3.13], [10.63, 3.16, 6.61], [3.08, 5.24, 9.79], [1.7, 7.88, 3.58], [8.6, 6.74, 0.6], [7.0, 9.68, 10.7], [0.02, 5.39, 9.22], [5.82, 10.36, 3.03]]}}, "density": {"method": "The volume that VASP's r²SCAN+rVV10 gave after the learned potential's quench.", "known_error": "It was 4% from the measured density (root mean square) in 45 oxide glasses and dense films.", "g_per_cm3": 5.21}, "thermal_conductivity": {"method": "Calculated by the harmonic theory of Allen and Feldman, in r²SCAN+rVV10 without spin, by our plane-wave PAW DFT code. That relaxed the cell's atoms again at its volume, to 0.003 eV/Å, and found its force constants by perturbation theory, at 500 eV and Γ. They were interpolated to 4×4×4 wavevectors, with the long-ranged forces of the Born charges. A mode's diffusivity sums its couplings to the others by the heat flux, and we gave that sum's delta function a Gaussian's standard deviation of 1.1 meV, which is four spacings of the lower half of the modes. The modes have Bose–Einstein statistics, and the structure is frozen at every temperature. Anharmonicity, the long free paths of sound waves, any electrons' heat and a film's interfaces are left out.", "known_error": "It usually reads low, and it failed its check on films. For about 55 bulk oxide glasses at room temperature, it gave a median 0.8 of the measured value, and 0.65 to 1.1 for eight in ten. About a quarter of those were measured as diffusivities, which we multiplied by our own heat capacities. For 19 oxide and nitride films the median was 0.8 too, but that range was 0.5 to 1.6, and it predicted the changes between one laboratory's films no better than assuming none. In–Zn and In–Ga–Zn oxides read 0.45 to 0.75, and no oxide of Hf or Zr could be checked. Other temperatures are nearly unchecked, and the cold values can be much lower still, as Si₃N₄'s was at 100 K.", "at_300_k_w_per_m_k": 0.896, "along_x_y_and_z_at_300_k_w_per_m_k": [0.886, 0.926, 0.876], "by_temperature_w_per_m_k": {"100 K": 0.409, "150 K": 0.589, "200 K": 0.723, "250 K": 0.823, "300 K": 0.896, "400 K": 0.991, "500 K": 1.05, "600 K": 1.08}}, "dielectric_response": {"method": "Perturbation theory in r²SCAN+rVV10 by our DFT code, on a shifted 2×2×2 mesh, with the ions' part from the harmonic modes at Γ. One soft mode can dominate that part in a cell.", "known_error": "These weren't themselves checked against measurements. In 356 oxide cells both constants were a median 2% above those of a method in VASP, whose static constant erred by about 25% against measured oxides. That one was 1.6 to 1.8 times too high for five of nine films with much La or Zr, and only 0.4 to 0.6 of the four highest measured constants, those of Nb₂O₅, SrTa₂O₆, LaLuO₃ and a bismuth borate.", "electronic_dielectric_constant": 4.95, "static_dielectric_constant": 22.5, "mean_born_charges_e": {"O": -2.58, "Ta": 6.77, "Ti": 5.02}}, "run_times": ["r²SCAN+rVV10 relaxation, perturbation theory with a field and Allen–Feldman sums in our DFT code (104 atoms): 586 s on 16 vCPUs (AMD EPYC)."]}